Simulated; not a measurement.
{"material": "TiRe on GaN(0001)", "family": "contacts to nitride semiconductors", "design": {"semiconductor": "GaN", "face": "(0001)", "contact": "TiRe"}, "name": "TiRe on GaN(0001)", "semiconductor": "GaN", "semiconductor_face": "(0001)", "contact": "TiRe", "contact_structure": "relaxed from COD 1523516", "contact_space_group": "Pm-3m", "spin": "none, so any magnetic order is left out", "terminating_element": null, "segregated_element": null, "method": "Periodic cells of alternating semiconductor and contact, each with two interfaces and its own orientation of the contact, which takes the strain. The learned potential PET-MAD chose each cell's endings and arrangement. Our DFT code then relaxed all but the semiconductor's middle in r²SCAN (PAW, 480 eV). A barrier joins r²SCAN's Fermi level to the bulk's HSE06 band edges through the electrostatic potential in that middle, with spin–orbit coupling in the valence edge. It is the named face's, and the interface energy is the mean of that face's and the opposite one's. The interface energy is against the bulk semiconductor and the strained contact, whose strain energy is the learned potential's, at the chemical potentials given, which are in the middle of any range that is left free, and against the pure element for any added atoms. That with no reservoir has each cell at the potentials that favour it least, of those that the two crystals allow. A relaxation has settled once its forces are under 0.12 eV/Å and the next step promises under 0.03 eV, or once they are under 0.35 eV/Å and two steps have gained under 0.03 eV.", "check_against_measurements": {"summary": "This method failed its comparison with measurements on such contacts. Against published electron barriers of 13 contacts on GaN and AlN, it was 1.16 eV off (root mean square), though studies of n-type and p-type layers differ by more than that among themselves. Within one study, the difference between two contacts was 1.00 eV off, which is worse than the 0.42 eV of predicting none. AlGaN₂, BN, most compounds and interface energies are unchecked. That comparison came before the search was made to favour stoichiometric faces, and a rerun of most of its cases was still worse than predicting none. The calculated gaps of GaN and AlN are 3.15 and 5.61 eV, against a measured 3.43 (Liu et al., MRS Proceedings) and 6.02 (Physical Review B 82, 075208, 2010). So these values are this method's, and aren't known to be a real contact's.", "properties": {}}, "notes": ["with one cell, the barrier is that of the arrangement found, and another search could give a different one", "on this polar face the barrier is rough, as the potential's slope in the semiconductor's middle is followed in a straight line to the face", "every interface is clean and at 0 K; the search lets the outer 3 to 4 Å of each crystal mix, which for a reactive metal can take up most or all of the contact, as that may be only 11 Å thick", "the search is short and can miss the lowest arrangement, and the barriers have no image lowering or band bending", "the k-mesh is shifted to leave out the zone's centre, so states at a band's very edge aren't sampled; a negative barrier means that the Fermi level lies in the band, and its size is rough", "VASP supplied the band edges' small steps from the k-mesh to the true extrema, and the spin–orbit shift", "in choosing the cells, any more or less N than a stoichiometric face has was priced at whichever end of the semiconductor's range of chemical potentials favours it least", "the search could add or remove outer atoms, so the element that meets the contact needn't be the one that usually ends this face"], "caution": "Some of these results are doubtful; see the notes after them.", "electron_barrier_eV": 0.38, "hole_barrier_eV": 2.78, "hse06_band_gap_eV": 3.15, "interface_energy_J_per_m2": 1.14, "interface_energy_with_no_reservoir_J_per_m2": 2.01, "values_are": "means over the cells", "cells_without_a_result": 0, "barrier_standard_error_eV": 0.27, "barrier_standard_error_is": "from the 0.27 eV by which such a contact's cells usually scatter", "chemical_potentials_against_the_elements_eV": {"Ga": -0.65, "N": -0.65, "Ti": -0.44, "Re": -0.44}, "cells": [{"contact_face": "(111)", "contact_strains_percent": [-3.9, -3.9], "area_angstrom2": 61.6, "formula": "Ga56N63Re24Ti29", "electron_barrier_eV": 0.38, "hole_barrier_eV": 2.78, "interface_energy_J_per_m2": 1.14, "rough_electron_barrier_at_the_opposite_face_eV": 0.96, "k_mesh": [4, 4, 1], "largest_force_eV_per_angstrom": 0.088, "relaxation_settled": true, "thickest_mixed_layer_angstrom": 1.5, "contact_atoms": 53, "contact_atoms_over_3.6_angstrom_from_the_semiconductors": 26, "structure_from_the_learned_potential": {"lattice_angstrom": [[-1.594, 8.284, 0.0], [-6.377, -5.523, 0.0], [-1.801, -0.028, 34.733]], "species": ["Re", "Re", "Re", "Re", "Ti", "Ti", "Ti", "Ti", "Re", "Re", "Re", "Re", "Ti", "N", "Ti", "Ti", "Ti", "N", "Re", "N", "N", "N", "N", "N", "Ga", "Ga", "Ga", "Ga", "Ga", "Ga", "Ga", "N", "N", "N", "N", "N", "N", "N", "Ga", "Ga", "Ga", "Ga", "Ga", "Ga", "Ga", "N", "N", "N", "N", "N", "N", "N", "Ga", "Ga", "Ga", "Ga", "Ga", "Ga", "Ga", "N", "N", "N", "N", "N", "N", "N", "Ga", "Ga", "Ga", "Ga", "Ga", "Ga", "Ga", "N", "N", "N", "N", "N", "N", "N", "Ga", "Ga", "Ga", "Ga", "Ga", "Ga", "Ga", "N", "N", "N", "N", "N", "N", "N", "Ga", "Ga", "Ga", "Ga", "Ga", "Ga", "Ga", "N", "N", "N", "N", "N", "N", "N", "Ga", "Ga", "Ga", "Ga", "Ga", "Ga", "Ga", "Ga", "Ga", "N", "N", "N", "Ga", "N", "N", "Ga", "N", "Ga", "Ga", "N", "Ga", "Ti", "N", "Ti", "N", "N", "N", "N", "Ti", "N", "N", "Ti", "Ti", "Re", "Re", "Re", "Ti", "Ti", "Ti", "Ti", "Re", "Re", "Re", "Re", "Ti", "Ti", "Ti", "Ti", "Re", "Re", "Re", "Re", "Ti", "Ti", "Ti", "Ti", "Re", "Re", "Re", "Re", "Ti", "Ti", "Ti", "Ti"], "cartesian_positions_angstrom": [[-5.845, -3.941, -15.438], [-6.597, 0.165, -15.426], [-3.43, 2.913, -15.411], [-2.623, -1.21, -15.4], [-2.566, 5.215, -14.527], [-5.844, 2.453, -14.534], [-1.838, 1.164, -14.517], [-5.06, -1.669, -14.503], [-4.976, 4.768, -13.876], [-2.036, 7.606, -13.573], [-4.099, 0.499, -13.47], [-1.107, 3.357, -13.428], [-6.504, 0.39, -12.647], [-6.725, 2.401, -12.631], [-5.442, -3.889, -12.447], [-3.837, 2.943, -12.364], [-2.437, -1.766, -12.29], [-3.598, -0.238, -11.7], [-1.882, 1.083, -11.711], [-1.92, 3.257, -11.651], [-4.914, -2.912, -10.714], [-6.448, 0.061, -10.692], [-3.322, 5.696, -10.628], [-4.724, 2.813, -10.545], [-4.907, -1.018, -10.283], [-1.713, 4.691, -10.235], [-6.443, 1.954, -10.052], [-1.279, -0.764, -9.996], [-4.844, 4.653, -9.974], [-6.471, -3.88, -9.956], [-3.25, 1.802, -9.839], [-4.743, -0.916, -8.274], [-1.613, 4.558, -8.241], [-1.553, -0.901, -8.072], [-4.793, 4.619, -8.057], [-6.358, 1.844, -8.065], [-6.386, -3.688, -8.051], [-3.214, 1.843, -7.974], [-6.365, -0.019, -7.558], [-3.169, 5.519, -7.485], [-4.784, -2.726, -7.476], [-3.188, -0.039, -7.456], [-1.591, 2.779, -7.433], [-4.816, 2.784, -7.398], [-7.94, 2.752, -7.384], [-4.784, -2.746, -5.528], [-6.376, -0.015, -5.574], [-3.195, -0.014, -5.515], [-4.786, 2.768, -5.472], [0.004, 0.002, -5.466], [-1.592, 2.77, -5.502], [-3.175, 5.521, -5.531], [-6.37, -3.672, -4.857], [-1.586, 4.61, -4.867], [-4.794, -0.917, -4.865], [-6.373, 1.822, -4.863], [-1.596, -0.927, -4.86], [-3.187, 1.838, -4.864], [-4.779, 4.616, -4.866], [-6.377, -3.682, -2.917], [-1.594, 4.602, -2.917], [-4.783, -0.92, -2.917], [-6.377, 1.841, -2.917], [-1.594, -0.92, -2.917], [-3.188, 1.841, -2.917], [-4.783, 4.602, -2.917], [-4.783, -2.761, -2.277], [-6.377, 0.0, -2.277], [-3.188, 0.0, -2.277], [-4.783, 2.761, -2.277], [0.0, 0.0, -2.277], [-1.594, 2.761, -2.277], [-3.188, 5.522, -2.277], [-4.783, -2.761, -0.32], [-6.377, 0.0, -0.32], [-3.188, 0.0, -0.32], [-4.783, 2.761, -0.32], [0.0, 0.0, -0.32], [-1.594, 2.761, -0.32], [-3.188, 5.522, -0.32], [-6.377, -3.682, 0.32], [-1.594, 4.602, 0.32], [-4.783, -0.92, 0.32], [-6.377, 1.841, 0.32], [-1.594, -0.92, 0.32], [-3.188, 1.841, 0.32], [-4.783, 4.602, 0.32], [-6.377, -3.682, 2.277], [-1.594, 4.602, 2.277], [-4.783, -0.92, 2.277], [-6.377, 1.841, 2.277], [-1.594, -0.92, 2.277], [-3.188, 1.841, 2.277], [-4.783, 4.602, 2.277], [-4.783, -2.761, 2.917], [-6.377, 0.0, 2.917], [-3.188, 0.0, 2.917], [-4.783, 2.761, 2.917], [0.0, 0.0, 2.917], [-1.594, 2.761, 2.917], [-3.188, 5.522, 2.917], [-4.798, -2.733, 4.869], [-6.406, -0.047, 4.892], [-3.143, 0.039, 4.796], [-4.813, 2.759, 4.979], [0.024, -0.001, 4.889], [-1.585, 2.762, 4.977], [-3.202, 5.506, 4.923], [-6.325, -3.692, 5.536], [-1.609, 4.607, 5.611], [-4.757, -0.886, 5.557], [-6.424, 1.755, 5.523], [-1.59, -0.902, 5.455], [-3.195, 1.836, 5.369], [-4.838, 4.655, 5.522], [-3.403, 5.678, 8.063], [-4.965, 2.784, 7.841], [-1.736, -0.853, 7.398], [-6.479, 1.688, 7.521], [-6.354, -3.765, 7.508], [-3.67, -0.296, 7.587], [-1.729, 4.533, 7.674], [-4.962, 4.649, 7.555], [-1.58, 2.588, 8.029], [-3.36, 1.731, 7.901], [-8.077, 2.661, 8.132], [-6.587, 0.017, 8.669], [-4.947, -1.023, 8.895], [-4.943, -2.951, 8.608], [-2.421, 4.172, 9.958], [-7.772, 2.605, 10.029], [-3.822, 1.467, 10.059], [-1.15, 2.68, 10.0], [-3.351, 5.952, 10.003], [-4.6, -3.275, 10.614], [-5.609, 0.961, 10.708], [-4.405, -1.21, 10.853], [-2.773, 0.18, 10.894], [-3.942, 3.262, 10.762], [-0.984, 1.043, 10.959], [-5.956, 2.971, 10.995], [-1.571, 6.294, 10.949], [-6.967, -1.795, 11.794], [-4.352, 5.137, 11.701], [-2.191, -0.66, 12.678], [-2.936, 3.201, 12.725], [-5.843, 0.631, 12.741], [-5.243, -3.451, 12.747], [-2.003, 5.635, 13.499], [-4.442, -1.252, 13.657], [-1.231, 1.535, 13.692], [-5.284, 2.974, 13.716], [-7.643, 2.422, 14.499], [-4.407, 5.232, 14.567], [-6.837, -1.682, 14.617], [-3.648, 1.062, 14.669], [-5.236, -3.543, 15.535], [-2.027, -0.777, 15.493], [-6.049, 0.613, 15.518], [-2.847, 3.382, 15.514], [-2.044, 5.675, 16.442], [-5.24, 2.91, 16.48], [-1.253, 1.524, 16.476], [-4.431, -1.232, 16.477], [-7.634, 2.431, 17.393], [-4.42, 5.219, 17.401], [-6.833, -1.682, 17.415], [-3.644, 1.071, 17.434], [-2.845, 3.376, 18.34], [-6.022, 0.601, 18.339], [-2.054, -0.768, 18.34], [-5.228, -3.54, 18.263]]}, "structure_relaxed_in_r2scan": {"lattice_angstrom": [[-1.594, 8.284, 0.0], [-6.377, -5.523, 0.0], [-1.799, 0.144, 34.577]], "species": ["Re", "Re", "Re", "Re", "Ti", "Ti", "Ti", "Ti", "Re", "Re", "Re", "Re", "Ti", "N", "Ti", "Ti", "Ti", "N", "Re", "N", "N", "N", "N", "N", "Ga", "Ga", "Ga", "Ga", "Ga", "Ga", "Ga", "N", "N", "N", "N", "N", "N", "N", "Ga", "Ga", "Ga", "Ga", "Ga", "Ga", "Ga", "N", "N", "N", "N", "N", "N", "N", "Ga", "Ga", "Ga", "Ga", "Ga", "Ga", "Ga", "N", "N", "N", "N", "N", "N", "N", "Ga", "Ga", "Ga", "Ga", "Ga", "Ga", "Ga", "N", "N", "N", "N", "N", "N", "N", "Ga", "Ga", "Ga", "Ga", "Ga", "Ga", "Ga", "N", "N", "N", "N", "N", "N", "N", "Ga", "Ga", "Ga", "Ga", "Ga", "Ga", "Ga", "N", "N", "N", "N", "N", "N", "N", "Ga", "Ga", "Ga", "Ga", "Ga", "Ga", "Ga", "Ga", "Ga", "N", "N", "N", "Ga", "N", "N", "Ga", "N", "Ga", "Ga", "N", "Ga", "Ti", "N", "Ti", "N", "N", "N", "N", "Ti", "N", "N", "Ti", "Ti", "Re", "Re", "Re", "Ti", "Ti", "Ti", "Ti", "Re", "Re", "Re", "Re", "Ti", "Ti", "Ti", "Ti", "Re", "Re", "Re", "Re", "Ti", "Ti", "Ti", "Ti", "Re", "Re", "Re", "Re", "Ti", "Ti", "Ti", "Ti"], "cartesian_positions_angstrom": [[-5.905, -3.942, -15.403], [-6.662, 0.199, -15.402], [-3.5, 2.972, -15.411], [-2.7, -1.185, -15.371], [-2.596, 5.297, -14.503], [-5.857, 2.456, -14.493], [-1.95, 1.22, -14.577], [-5.158, -1.662, -14.509], [-4.978, 4.811, -13.868], [-2.095, 7.742, -13.552], [-4.146, 0.483, -13.455], [-1.149, 3.38, -13.448], [-6.566, 0.405, -12.628], [-6.785, 2.385, -12.594], [-5.406, -3.884, -12.454], [-3.797, 2.96, -12.36], [-2.468, -1.735, -12.26], [-3.642, -0.253, -11.653], [-1.877, 1.08, -11.74], [-1.896, 3.268, -11.611], [-4.929, -2.907, -10.687], [-6.462, 0.075, -10.672], [-3.328, 5.711, -10.6], [-4.739, 2.818, -10.554], [-4.921, -1.009, -10.286], [-1.723, 4.688, -10.234], [-6.459, 1.967, -10.044], [-1.221, -0.747, -10.017], [-4.853, 4.659, -9.983], [-6.47, -3.92, -9.97], [-3.256, 1.798, -9.865], [-4.753, -0.915, -8.25], [-1.615, 4.561, -8.216], [-1.559, -0.895, -8.071], [-4.795, 4.615, -8.043], [-6.359, 1.842, -8.034], [-6.388, -3.693, -8.049], [-3.216, 1.844, -7.98], [-6.369, -0.021, -7.558], [-3.174, 5.526, -7.498], [-4.79, -2.728, -7.488], [-3.186, -0.034, -7.467], [-1.594, 2.771, -7.446], [-4.81, 2.78, -7.404], [-7.945, 2.75, -7.388], [-4.786, -2.749, -5.522], [-6.378, -0.017, -5.559], [-3.195, -0.012, -5.51], [-4.786, 2.769, -5.463], [0.003, 0.002, -5.458], [-1.594, 2.766, -5.5], [-3.178, 5.522, -5.526], [-6.372, -3.672, -4.866], [-1.59, 4.607, -4.876], [-4.793, -0.919, -4.874], [-6.374, 1.822, -4.872], [-1.598, -0.927, -4.87], [-3.189, 1.837, -4.873], [-4.781, 4.616, -4.876], [-6.377, -3.682, -2.917], [-1.594, 4.602, -2.917], [-4.783, -0.92, -2.917], [-6.377, 1.841, -2.917], [-1.594, -0.92, -2.917], [-3.188, 1.841, -2.917], [-4.783, 4.602, -2.917], [-4.783, -2.761, -2.277], [-6.377, 0.0, -2.277], [-3.188, 0.0, -2.277], [-4.783, 2.761, -2.277], [0.0, 0.0, -2.277], [-1.594, 2.761, -2.277], [-3.188, 5.522, -2.277], [-4.783, -2.761, -0.32], [-6.377, 0.0, -0.32], [-3.188, 0.0, -0.32], [-4.783, 2.761, -0.32], [0.0, 0.0, -0.32], [-1.594, 2.761, -0.32], [-3.188, 5.522, -0.32], [-6.377, -3.682, 0.32], [-1.594, 4.602, 0.32], [-4.783, -0.92, 0.32], [-6.377, 1.841, 0.32], [-1.594, -0.92, 0.32], [-3.188, 1.841, 0.32], [-4.783, 4.602, 0.32], [-6.377, -3.682, 2.277], [-1.594, 4.602, 2.277], [-4.783, -0.92, 2.277], [-6.377, 1.841, 2.277], [-1.594, -0.92, 2.277], [-3.188, 1.841, 2.277], [-4.783, 4.602, 2.277], [-4.783, -2.761, 2.917], [-6.377, 0.0, 2.917], [-3.188, 0.0, 2.917], [-4.783, 2.761, 2.917], [0.0, 0.0, 2.917], [-1.594, 2.761, 2.917], [-3.188, 5.522, 2.917], [-4.778, -2.732, 4.873], [-6.349, -0.025, 4.882], [-3.22, -0.008, 4.896], [-4.777, 2.753, 4.862], [0.016, -0.018, 4.861], [-1.584, 2.744, 4.877], [-3.188, 5.526, 4.861], [-6.336, -3.699, 5.47], [-1.584, 4.606, 5.47], [-4.788, -0.93, 5.623], [-6.355, 1.81, 5.508], [-1.606, -0.904, 5.474], [-3.191, 1.834, 5.521], [-4.796, 4.596, 5.474], [-3.243, 5.569, 7.924], [-4.796, 2.759, 8.175], [-1.618, -0.878, 7.41], [-6.347, 1.787, 7.442], [-6.291, -3.729, 7.412], [-3.128, 0.042, 8.239], [-1.617, 4.612, 7.409], [-4.81, 4.605, 7.387], [-1.471, 2.756, 7.914], [-3.151, 1.842, 7.481], [-7.946, 2.705, 8.02], [-6.514, 0.037, 8.332], [-4.806, -0.928, 7.778], [-4.751, -2.877, 8.25], [-3.031, 3.628, 10.037], [-7.943, 2.549, 9.938], [-4.021, 1.339, 11.431], [-1.262, 2.826, 9.849], [-3.305, 5.528, 9.851], [-4.642, -3.177, 10.3], [-5.815, 0.978, 10.755], [-4.626, -1.154, 10.646], [-2.945, 0.208, 10.246], [-4.293, 3.295, 11.534], [-1.198, 1.102, 10.662], [-6.102, 3.032, 10.585], [-1.705, 6.153, 10.842], [-7.051, -1.571, 11.504], [-4.465, 5.427, 11.551], [-2.224, -0.601, 12.482], [-2.772, 3.601, 12.789], [-6.161, 0.804, 12.758], [-5.399, -3.338, 12.49], [-2.124, 5.913, 13.46], [-4.534, -1.05, 13.394], [-1.35, 1.678, 13.389], [-5.288, 3.192, 13.377], [-7.727, 2.663, 14.404], [-4.518, 5.441, 14.455], [-6.87, -1.505, 14.477], [-3.718, 1.26, 14.459], [-5.315, -3.351, 15.33], [-2.113, -0.576, 15.338], [-6.114, 0.824, 15.38], [-2.913, 3.583, 15.394], [-2.11, 5.886, 16.333], [-5.311, 3.116, 16.293], [-1.33, 1.718, 16.301], [-4.504, -1.031, 16.296], [-7.701, 2.652, 17.252], [-4.504, 5.423, 17.264], [-6.883, -1.496, 17.273], [-3.712, 1.267, 17.254], [-2.915, 3.583, 18.18], [-6.096, 0.809, 18.173], [-2.124, -0.556, 18.187], [-5.306, -3.342, 18.112]]}}], "notes_on_the_results": {"notes": ["in cell 1 one or more of the contact's atoms have at least four N neighbours, as in their nitride, which the mixed layer's thickness can miss; the barrier is that of this reacted interface", "in cell 1 the two interfaces together hold much more N than the semiconductor's formula gives, as the search could add and remove atoms; a real contact with less N to draw on could have another barrier", "the search could add or remove atoms at the chemical potentials given, as if from a reservoir, and the interface energy includes what that gained; had the two crystals been their only source, with pure elements left over, the same cells would give 2.01 J/m², or less if those elements reacted in turn"]}, "run_times": ["structure search with the learned potential PET-MAD (172 atoms): 552 s on 16 vCPUs (Intel Xeon).", "r²SCAN relaxation in our DFT code (172 atoms): 413 s on 16 vCPUs (Intel Xeon).", "r²SCAN single point in our DFT code (172 atoms): 2,044 s on 16 vCPUs (Intel Xeon)."]}